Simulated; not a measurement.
{"formula": "Bi2GeO5", "space_group": "Cmc2_1", "property": "point defect", "of": {"defect": "Dy on Bi's site"}, "method": {"name": "HSE06 supercell at one k-point, with the atoms relaxed from where r²SCAN left them after a search in PBEsol, and corrected for its size, with r²SCAN's changes of energy in a larger supercell of 144 atoms, with the 4f electrons of Dy held in the core, as many as Dy³⁺ has", "program": "VASP 6.6.1, with our DFT code for the band gap and the permittivities, and pydefect 0.10.1 for the correction", "known_error": "This sort of defect wasn't checked systematically, but donors' levels deeper than 0.1 eV were 0.3 eV from measured ones on average, and anion vacancies' 0.5 eV; any level at which the 4f shell of Dy gains or loses an electron is missing, and so is any charge that needs one; those tests had no larger supercell and no relaxation in the hybrid."}, "notes": ["Charges from +4 to −2 were calculated, in a supercell of 64 atoms whose images lie 9.9 Å apart. There, at one mean-value k-point, away from Γ, VASP relaxed 49 defect structures with PBEsol, and then, with r²SCAN, the best at each charge that the defect held. A relaxation stops, often at its first step in the second functional, once it is predicted to gain under 4 meV more in the first or 8 meV in the second, and that gain is counted. One that runs out of steps may have up to 50 meV left. The size correction (after Kumagai and Oba) uses a static permittivity of 21 to 41 by axis.", "An electron that might trap itself beside it wasn't sought. This Dy has no valence electron left to give once the defect's charge is 0, so at +2 the further holes are on the host's atoms, some of which may have formed a new bond. Only the nearest neighbours are listed, so longer bonds may be left out.", "The remaining notes are on the crystal's structure and ground state.", "With spin–orbit coupling a gap in r²SCAN is usually too narrow, so it needn't be nearer the real one than the gap without."], "caution": "Some of these results are doubtful; see the notes after them.", "structure": {"cell": {"a": 15.722, "b": 5.519, "c": 5.401}, "sites": [["Bi", "8b", 0.1684, 0.2193, 0], ["Ge", "4a", 0, 0.3138, 0.4578], ["O", "4a", 0, 0.4163, 0.7719], ["O", "8b", 0.0959, 0.1682, 0.4065], ["O", "8b", 0.2481, 0.0146, 0.7236]], "relaxed_in": "r²SCAN", "starting_structure": "a calculated one from the Materials Project"}, "values": {"host_band_gap_eV": 3.79, "stable_charges": [2, 0], "further_charges_may_be_stable": true, "transition_levels": [{"charges": "+2/0", "above_valence_band_eV": 0.6, "below_conduction_band_eV": 3.19}]}, "ground_state": {"method": "r²SCAN", "program": "our DFT code", "energy_above_hull_meV_per_atom": 9, "magnetic_order": "none"}, "notes_on_the_results": {"notes": ["VASP then relaxed the perfect cell and six of the defect's structures in HSE06, on the same lattice. The perfect cell's atoms moved by up to 0.02 Å, which gained 0.08 eV, and the defect's structures were given the same moves beforehand. The valence-band top is the perfect cell's highest level, moved by r²SCAN's step from its k-point to the true top. The gap of 3.79 eV is HSE06's by our DFT code on r²SCAN's structure, plus the 0.03 eV by which relaxing widened it at the cell's k-point. These values leave out spin–orbit coupling, which narrows the ground state's gap by 0.27 eV.", "A charge of +3 isn't counted, since in r²SCAN the last carrier at +3 lies on the host, and is repelled by the defect.", "With r²SCAN, VASP also relaxed the states that are stable or nearly so in a larger supercell, of 144 atoms whose images lie 12.6 Å apart, and corrected them likewise. That changed their energies by +0.35 eV at +3, +0.17 eV at +2, +0.01 eV at +1 and +0.03 eV at 0. HSE06 wasn't run in that cell, and its energies at those charges are given the same changes.", "As the Fermi level rises through the gap, the defect's charge seems to go from +3 to +2, then 0. (+3/+2) isn't settled, and came out 0.51 eV above the valence-band top and 3.28 eV below the conduction-band bottom. (+2/0) lies 0.60 eV above the valence-band top and 3.19 eV below the conduction-band bottom. It takes more than one electron at once (negative U), and there the charge +1 lies 0.29 eV higher. No negative state was found to be stable in the gap.", "Counting from the valence-band top, the study from r²SCAN's energies, in HSE06's gap of 3.76 eV on r²SCAN's structure, has (+3/+2) at 0.44 eV; (+2/0) at 0.48 eV. Not all of that study's levels are settled.", "At a charge of 0, it has 6 O at 2.22 to 2.43 Å, where Bi had 6 O at 2.15 to 2.59 Å. At a charge of +2, it has 7 O at 2.20 to 2.50 Å, where Bi had 6 O at 2.15 to 2.59 Å, and lies 0.4 Å off the site, and one O atom has moved 1.1 Å off its site. At a charge of +3, with one unpaired electron and 90% of the atoms' spin on two O, it has 9 O at 2.26 to 2.74 Å, where Bi had 6 O at 2.15 to 2.59 Å, and lies 0.6 Å off the site, and 2 O atoms have moved 0.7 to 0.8 Å off their sites.", "At a charge of +4 it can rearrange, but the best such structure that was found misses being stable by 0.26 eV where it comes nearest: it has 8 O at 2.17 to 2.54 Å, where Bi had 6 O at 2.15 to 2.59 Å, and lies 0.8 Å off the site, and 2 O atoms have moved 0.8 to 0.9 Å towards the defect's site.", "The defect's own relaxation in HSE06 gained 0.33 eV at +4, 0.10 eV at +3, 0.05 eV at +2, 0.06 eV at +1 and 0.02 eV at 0.", "The following capture's numbers are only for information, and aren't settled, since one of its two states isn't counted as stable. At a charge of +2 the defect can capture an electron from the conduction-band bottom, which frees 2.90 eV. Its luminescence isn't settled, since with the atoms held the charge of +1 didn't stay on the defect, so these numbers are only for information. The atoms then move, by 11.0 amu^½ Å in mass-weighted distance, and give 2.98 eV to phonons, which is more than that, so it gives off no light. Of that relaxation, 0.19 eV is the correction for the cell's size, mostly for the ions' polarisation beyond it. The motion and its forces are only those within the cell. By the forces that set off that motion, the phonons' mean energy is 6 meV, and so the Huang–Rhys factor is 461. The two states' parabolas cross 0.00 eV up, which is the classical barrier to capture without light. Any error in HSE06's gap passes into these energies. This capture is at the level (+2/+1), 0.89 eV above the valence-band top and 2.90 eV below the conduction-band bottom. That isn't among the levels above, since the state at a charge of +1 misses being stable by 0.29 eV where it comes nearest. In that state, with one unpaired electron and 80% of the atoms' spin on four O and one Bi, it has 7 O at 2.24 to 2.67 Å, where Bi had 6 O at 2.15 to 2.59 Å.", "At a charge of +4 at least one starting structure didn't settle, or rearranged the whole cell, and is left out. The 4f electrons of Dy are held in the core, so any band edge, level or trapping that they would bring is left out.", "In the study in r²SCAN, the last hole at a charge of +2 is bound hardly more deeply, if at all, than one that traps itself in the perfect crystal, which gains 0.38 eV with its self-interaction avoided. So it may belong or pass to the host, and that charge may not be stable. In such a compound of Bi, HSE06's gap may be too wide as well as too narrow, and the levels' depths err with it.", "The remaining notes are on the crystal's structure and ground state.", "Learned potentials relaxed some other structures of this formula and put them higher, and DFT didn't calculate them, so one may still be lower.", "Without spin–orbit coupling, a wide gap in r²SCAN of an oxide of Bi is typically within about 10% of the measured edge of absorption."]}, "run_times": {"this_property": ["Our DFT code, r²SCAN single point (16 atoms, 36 k-points): 23 s on 4 vCPUs (Intel Xeon).", "Our DFT code, HSE06 single point with band energies (16 atoms, 24 k-points, bands at 2 k-points): 41 s on 16 vCPUs (AMD EPYC).", "Our DFT code, r²SCAN single point with band energies (16 atoms, 100 k-points, bands at 4 k-points): 21 s on 4 vCPUs (AMD EPYC).", "Our DFT code, r²SCAN DFPT Γ-point phonons, permittivity and Born charges with their ground state (16 atoms, 36 k-points, further k-points of its own for the field's response): 37 s on 16 vCPUs (AMD EPYC).", "Our DFT code, r²SCAN DFPT Γ-point phonons with their ground state (16 atoms, 200 k-points): 93 s on 16 vCPUs (AMD EPYC).", "pydefect, finite-size charge corrections, 69 runs: 1 to 5 s each on 4 vCPUs, summing to 2.5 min.", "Its runs, timed or not, include those on the perfect crystal, and the semilocal search for the defect's structures."]}}